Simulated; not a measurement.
{"formula": "Zr2InSb2", "space_group": "P4/mbm", "property": "Bader charges", "method": {"name": "r²SCAN, with Bader's analysis of the density", "program": "our DFT code", "known_error": "In our tests on over 100 crystals, our DFT code's and VASP's mean charges of an element differed by 0.01 e in the median, and by about 0.3 e at most, in perchlorates, where our DFT code's match a calculation with all the electrons."}, "notes": ["A Bader charge is not an oxidation state: in a salt it's usually smaller, and in an alloy it also counts how the atoms share the space.", "Our own script averages the atoms' charges, and gives any maximum of the density on a bond between two like atoms of a non-metal or metalloid to those atoms.", "Electrons between the atoms, as in an electride, count as an atom's unless the density has a maximum there.", "The values leave out spin–orbit coupling."], "values": {"mean_charges_e": {"Zr": 1.31, "In": -0.3, "Sb": -1.16}, "mean_basin_volumes_Å3": {"Zr": 16.2, "In": 26.6, "Sb": 30.5}}, "structure": {"cell": {"a": 7.879, "c": 3.863}, "sites": [["Zr", "4g", 0.1469, 0.6469, 0], ["In", "2a", 0, 0, 0], ["Sb", "4h", 0.3498, 0.8498, 0.5]], "relaxed_in": "r²SCAN", "starting_structure": "a calculated one from the Alexandria database"}, "ground_state": {"method": "r²SCAN", "program": "our DFT code", "energy_above_hull_meV_per_atom": 105, "magnetic_order": "none"}, "run_times": {"this_property": ["Our DFT code, r²SCAN single point with Bader charges (10 atoms, 400 k-points): 45 s on 4 vCPUs (Intel Xeon)."]}}